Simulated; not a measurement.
{"material": "amorphous Si₅₀Al₃₇Ca₁₃ oxide", "family": "silicate glasses and oxynitrides", "design": {"base": "Si", "second": "Al", "second_percent": 37, "third": "Ca", "third_percent": 13, "fourth": null, "fourth_percent": 0, "nitrogen": 0}, "nominal_atomic_percent": {"Al": 13.78, "Ca": 4.84, "O": 62.76, "Si": 18.62}, "method": "One cell of this glass, which learned potentials quenched from the melt and DFT then relaxed. One cell's values scatter about the glass's. Springs kept the hot anions from pairing. So fast a quench leaves more disorder than a real glass has, and the composition may really crystallise or unmix. VASP then calculated the cells in r²SCAN+rVV10 at one k-point, without spin. A cell counts as relaxed if no force is over 0.15 eV/Å. A learned potential proposes how the ions follow a strain or a field, and directions in which it slides are pinned. That can leave one cell's modulus a fifth too high. The moduli are Voigt's averages, an upper bound. Neighbours are counted within 1.32 times the cation's usual distance to its three nearest anions, and their means are over the cations. The mean bond length averages each kind of bond's median. The formation energy is from the elements' crystals and molecules, whose runs had their own cutoff and k-meshes, with no correction. The electrons' responses are plain r²SCAN's. The spectrum is of independent electrons on a finer mesh, with the empty bands raised by HSE06's shift. Tauc's line is fitted where α is 30,000 to 200,000 per cm, and no gap is given where it ends well below the cells' lowest transitions. The index is at 633 nm, from ε∞ in a finite field, with that spectrum's dispersion.", "check_against_measurements": {"summary": "Against measurements on dense films and bulk glasses of oxides and oxynitrides, this method's mean error, and its root-mean-square error in a change, were: density 1% low and 5% (45 cases); Young's modulus 18% low and 21% (29 cases); index 1% high and 3% (34 cases); dielectric constant κ 3% low and 37% (76 cases); Tauc gap 13% low and 23% (31 cases, and 1 with no value). Over amorphous materials of all sorts, they were 1% high and 2% for 50 bond lengths, and 1% high and 13% for 53 coordination numbers. No formation energy or thermal conductivity was compared.", "properties": {"density": {"bar": "met", "least_change_taken_as_resolved": "12%"}, "Young's modulus": {"bar": "missed, with an error in a change of 21% (23% among films), against a bar of 11% and 64% for predicting no change", "least_change_taken_as_resolved": "26%"}, "refractive index": {"bar": "missed, with an error in a change of 4.1% among films, against a bar of 3.5% and 19% for predicting no change", "least_change_taken_as_resolved": "7%"}, "dielectric constant κ": {"bar": "missed, with an error in a change of 37% (45% among films), against a bar of 15% and 90% for predicting no change", "least_change_taken_as_resolved": "45%"}, "Tauc gap": {"bar": "missed, with an error in a change of 23%, against a bar of 9% and 39% for predicting no change", "least_change_taken_as_resolved": "26%"}, "mean bond length": {"bar": "missed, with an error in a change of 2.7% among films, against a bar of 2% and 22% for predicting no change", "least_change_taken_as_resolved": "4%"}, "mean coordination number": {"bar": "missed, with an error in a change of 13% (15% among films), against a bar of 10% and 69% for predicting no change", "least_change_taken_as_resolved": "17%"}}}, "atoms_in_the_cell": {"Al": 14, "Ca": 5, "O": 64, "Si": 19}, "density_g_per_cm3": 2.704, "youngs_modulus_gpa": 83.553, "mean_coordination": 4.447, "mean_bond_length_angstrom": 1.845, "formation_energy_ev_per_atom": -3.112, "static_dielectric_constant": 6.403, "refractive_index": 1.584, "tauc_gap_ev": 6.49, "bulk_modulus_gpa": 64.876, "shear_modulus_gpa": 32.502, "electronic_dielectric_constant": 2.477, "hse06_gap_between_levels_at_gamma_ev": 5.494, "failures": [], "structure_from_the_learned_potential": {"cubic_cell_side_angstrom": 10.96, "positions_angstrom": {"Al": [[8.57, 8.867, 1.547], [8.125, 5.244, 4.774], [3.415, 0.241, 4.125], [2.86, 6.867, 0.363], [5.518, 7.107, 9.493], [4.634, 5.642, 2.492], [5.133, 10.352, 9.548], [6.312, 3.271, 0.813], [1.277, 3.558, 0.076], [4.334, 0.753, 1.507], [3.247, 3.003, 2.196], [1.502, 5.381, 2.726], [0.144, 0.713, 3.966], [0.9, 9.657, 5.536]], "Ca": [[1.445, 7.784, 8.211], [9.386, 2.775, 2.159], [5.648, 2.198, 7.954], [5.536, 8.919, 1.679], [7.934, 2.352, 5.371]], "O": [[7.86, 1.798, 7.636], [0.359, 8.05, 6.065], [10.512, 1.418, 7.838], [1.362, 4.463, 9.452], [3.998, 0.029, 5.725], [9.776, 6.337, 10.64], [6.49, 9.499, 7.545], [1.797, 10.122, 6.974], [5.615, 6.967, 7.785], [0.17, 1.065, 2.235], [3.189, 3.75, 0.261], [8.298, 9.381, 3.195], [10.153, 8.513, 0.99], [7.516, 1.968, 0.901], [3.458, 2.037, 3.934], [1.714, 10.614, 4.208], [5.955, 5.098, 1.449], [10.026, 6.293, 7.418], [4.092, 6.043, 10.196], [3.385, 8.417, 0.948], [5.885, 8.236, 5.419], [4.275, 4.165, 3.346], [1.253, 7.126, 10.697], [3.501, 3.981, 5.771], [9.393, 6.464, 4.814], [4.206, 0.215, 8.266], [0.336, 1.822, 5.298], [9.093, 1.018, 3.746], [3.972, 6.511, 5.394], [7.521, 7.369, 1.504], [9.078, 4.377, 9.009], [8.971, 0.97, 9.996], [6.446, 5.733, 4.583], [5.648, 3.645, 10.167], [5.689, 2.626, 5.441], [6.344, 0.623, 9.889], [8.659, 8.304, 6.471], [3.754, 3.92, 8.562], [8.944, 10.356, 7.975], [10.492, 3.862, 0.347], [10.465, 3.802, 6.798], [8.126, 4.62, 0.613], [5.016, 7.225, 3.115], [1.733, 5.52, 4.438], [3.017, 5.945, 1.846], [1.762, 2.777, 7.375], [8.436, 3.87, 3.781], [4.527, 10.633, 2.844], [4.091, 10.716, 0.072], [4.982, 2.369, 1.598], [3.937, 8.807, 7.171], [2.694, 1.33, 1.726], [7.677, 10.193, 0.735], [5.47, 8.726, 10.075], [1.576, 3.736, 2.079], [6.846, 6.299, 10.173], [1.501, 10.291, 0.659], [7.823, 10.613, 5.548], [10.336, 10.17, 4.774], [2.65, 9.107, 9.472], [8.085, 4.644, 6.488], [0.238, 6.29, 2.002], [2.138, 5.543, 7.154], [1.088, 1.839, 10.77]], "Si": [[2.791, 5.427, 5.621], [2.173, 4.155, 8.111], [4.186, 4.326, 10.083], [1.257, 0.879, 1.054], [10.848, 7.106, 0.666], [5.467, 8.332, 6.982], [3.412, 10.369, 7.075], [7.982, 9.687, 6.892], [7.645, 0.645, 10.881], [2.797, 9.603, 10.951], [9.359, 4.782, 7.453], [4.387, 3.146, 4.714], [7.191, 6.001, 0.72], [9.042, 0.989, 8.365], [9.446, 4.765, 10.526], [0.297, 2.395, 6.786], [8.791, 10.463, 4.237], [9.864, 7.275, 6.094], [5.39, 6.906, 4.67]]}}, "structure_relaxed_by_dft": {"cubic_cell_side_angstrom": 10.946, "positions_angstrom": {"Al": [[8.559, 8.855, 1.541], [8.089, 5.234, 4.769], [3.417, 0.246, 4.128], [2.851, 6.844, 0.36], [5.514, 7.098, 9.473], [4.621, 5.635, 2.488], [5.138, 10.344, 9.544], [6.33, 3.276, 0.82], [1.276, 3.546, 0.083], [4.349, 0.76, 1.513], [3.25, 3.011, 2.173], [1.487, 5.366, 2.723], [0.157, 0.707, 3.956], [0.906, 9.635, 5.523]], "Ca": [[1.454, 7.787, 8.205], [9.396, 2.779, 2.178], [5.643, 2.207, 7.941], [5.531, 8.917, 1.679], [7.905, 2.338, 5.354]], "O": [[7.853, 1.799, 7.625], [0.356, 8.033, 6.054], [10.505, 1.415, 7.815], [1.365, 4.46, 9.458], [3.989, 0.052, 5.733], [9.756, 6.313, 10.624], [6.474, 9.49, 7.541], [1.781, 10.118, 6.968], [5.591, 6.953, 7.763], [0.18, 1.059, 2.229], [3.195, 3.737, 0.268], [8.291, 9.363, 3.192], [10.137, 8.505, 0.971], [7.525, 1.966, 0.912], [3.444, 2.037, 3.933], [1.72, 10.587, 4.199], [5.941, 5.1, 1.445], [9.997, 6.276, 7.412], [4.096, 6.034, 10.191], [3.388, 8.388, 0.949], [5.861, 8.246, 5.405], [4.266, 4.161, 3.34], [1.251, 7.116, 10.671], [3.505, 3.991, 5.771], [9.368, 6.443, 4.804], [4.196, 0.22, 8.277], [0.357, 1.83, 5.273], [9.09, 1.017, 3.745], [3.935, 6.531, 5.37], [7.517, 7.36, 1.501], [9.059, 4.345, 8.994], [8.977, 0.977, 9.984], [6.417, 5.737, 4.583], [5.655, 3.633, 10.158], [5.677, 2.622, 5.44], [6.348, 0.63, 9.877], [8.641, 8.286, 6.464], [3.754, 3.923, 8.556], [8.932, 10.342, 7.971], [10.473, 3.835, 0.346], [10.445, 3.798, 6.772], [8.101, 4.597, 0.61], [5.002, 7.223, 3.097], [1.707, 5.494, 4.435], [3.001, 5.925, 1.845], [1.763, 2.782, 7.366], [8.383, 3.862, 3.769], [4.536, 10.626, 2.853], [4.105, 10.692, 0.089], [4.995, 2.374, 1.602], [3.92, 8.804, 7.158], [2.705, 1.332, 1.719], [7.673, 10.184, 0.736], [5.472, 8.715, 10.059], [1.565, 3.723, 2.066], [6.84, 6.287, 10.152], [1.513, 10.265, 0.672], [7.812, 10.6, 5.545], [10.327, 10.156, 4.773], [2.66, 9.099, 9.458], [8.056, 4.626, 6.476], [0.231, 6.276, 1.99], [2.128, 5.542, 7.152], [1.108, 1.828, 10.743]], "Si": [[2.774, 5.427, 5.614], [2.172, 4.158, 8.11], [4.194, 4.319, 10.078], [1.27, 0.873, 1.047], [10.829, 7.096, 0.651], [5.449, 8.327, 6.971], [3.398, 10.37, 7.081], [7.968, 9.67, 6.891], [7.648, 0.652, 10.87], [2.808, 9.583, 10.943], [9.333, 4.765, 7.44], [4.375, 3.145, 4.708], [7.181, 5.993, 0.716], [9.038, 0.989, 8.352], [9.428, 4.739, 10.51], [0.302, 2.396, 6.765], [8.782, 10.447, 4.235], [9.846, 7.256, 6.085], [5.364, 6.915, 4.658]]}}, "run_times": ["melt and quench on the learned potential PET-MAD-S 1.6 (with VASP's single points, to correct its pressure), 6 runs (102 atoms): 2,976 to 5,882 s each on 4 vCPUs (AMD EPYC, Intel Xeon).", "r²SCAN+rVV10 relaxation in VASP, 6 runs (102 atoms): 381 to 590 s each on 16 vCPUs (AMD EPYC).", "r²SCAN response to a field in VASP, 4 runs (102 atoms): 789 to 1,670 s each on 16 vCPUs (AMD EPYC, Intel Xeon).", "r²SCAN+rVV10 force constants in VASP, 4 runs (102 atoms): 416 to 805 s each on 16 vCPUs (AMD EPYC, Intel Xeon).", "r²SCAN+rVV10 elastic constants in VASP, 6 runs (102 atoms): 667 to 1,109 s each on 16 vCPUs (AMD EPYC, Intel Xeon).", "HSE06 levels in VASP, 4 runs (102 atoms): 122 to 230 s each on 16 vCPUs (AMD EPYC, Intel Xeon).", "r²SCAN optical spectrum in VASP, 4 runs (102 atoms): 314 to 631 s each on 16 vCPUs (AMD EPYC, Intel Xeon).", "r²SCAN response to a field in VASP (again, by damped steps, as the Born charges had missed their sum rule) (102 atoms): 2,057 s on 16 vCPUs (AMD EPYC)."]}